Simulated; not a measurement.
{"formula": "RbBiP2S6", "space_group": "P2_1", "property": "refractive index and optical absorption", "method": {"name": "r²SCAN+rVV10 by independent particles, moved to HSE06's gap, without excitons, local fields, phonons or spin–orbit coupling", "program": "dft", "known_error": "In our tests on 54 crystals with direct gaps over 1.2 eV, it missed the refractive index measured below the gap by 3% on average, while Abbe numbers were about a quarter too high, and absorption near the edge was often only half the measured."}, "notes": ["If p, d or f levels of Bi form a band edge, spin–orbit coupling mixes them, which can brighten a weak or forbidden transition, though not one that parity forbids.", "The onsets share the error of HSE06's gap. In our tests on 56 compounds of Tl, Pb or Bi, HSE06 without spin–orbit coupling missed the measured gap by 0.5 eV on average, and was usually too wide.", "Coordinates of k are in the reciprocal axes of the conventional cell.", "The remaining notes are on the crystal's structure and ground state.", "Without spin–orbit coupling, the gap in r²SCAN+rVV10 of a compound of Pb, Bi or Po can be far wider than the real one, as it is in PbTe and Bi₂Te₃.", "With spin–orbit coupling a gap in r²SCAN+rVV10 is usually too narrow, so it needn't be nearer the real one than the gap without."], "caution": "Some of these results are doubtful; see the notes after them.", "structure": {"cell": {"a": 6.689, "b": 7.351, "c": 10.148, "beta": 92.77}, "sites": [["Rb", "2a", 0.211, 0, 0.0012], ["Bi", "2a", 0.283, 0.2328, 0.4833], ["P", "2a", 0.1836, 0.7047, 0.3298], ["P", "2a", 0.2873, 0.4718, 0.2082], ["S", "2a", 0.0786, 0.2942, 0.7475], ["S", "2a", 0.0761, 0.2805, 0.2407], ["S", "2a", 0.1537, 0.5892, 0.5132], ["S", "2a", 0.3055, 0.5459, 0.0226], ["S", "2a", 0.4099, 0.8926, 0.3304], ["S", "2a", 0.4565, 0.89, 0.6881]], "relaxed_in": "r²SCAN+rVV10", "starting_structure": "a guess, made by putting other elements into another crystal's structure, and relaxing or resizing it with learned potentials"}, "values": {"refractive_index_at_long_wavelengths": 2.49, "electronic_permittivity": 6.2, "refractive_index_at_589_nm": 2.67, "refractive_index_at_589_nm_by_polarisation": {"at 18° from a": 2.64, "along b": 2.66, "at 21° from c": 2.7}, "birefringence_at_long_wavelengths": 0.056, "birefringence_at_589_nm": 0.062, "abbe_number": 11, "onset_of_direct_absorption_at_1_per_μm_eV": 3.3, "onset_above_band_gap_eV": 0.12, "onset_of_direct_absorption_at_10_per_μm_eV": 3.43, "direct_absorption_at_589_nm_per_μm": 0, "efficiency_of_an_ideal_solar_cell_0.5_μm_thick_by_direct_absorption_percent": 2.2}, "ground_state": {"method": "r²SCAN+rVV10", "program": "dft", "energy_above_hull_meV_per_atom": 0, "magnetic_order": "none"}, "notes_on_the_results": {"notes": ["Every transition is moved up by 0.58 eV, which makes the least direct gap 3.21 eV, as in HSE06. The band gap in HSE06 is 3.18 eV, and without phonons nothing is absorbed between the two.", "The transition across r²SCAN+rVV10's least direct gap, at the zone-boundary point k = (0.5, 0, 0), is forbidden or nearly so: its Kane energy 2|p|²/m is under 0.01 eV. The first transition at that point whose mean Kane energy is 1 eV or more lies 1.07 eV higher.", "The polarisations' onsets lie close together: their spread, from where one reaches 1 per μm to where all do, is 0.02 eV.", "Up to 10 eV, the mean ε₂, smoothed by 0.1 eV, has peaks of 10 at 4.8 eV and 6.1 at 8.6 eV.", "Sunlight (AM1.5G) offers 1.1 mA/cm² above the band gap of 3.18 eV, of which a film 500 nm thick on a mirror, with no reflection at its front, absorbs 0.8. With only the radiative loss of a perfect absorber with that gap, a film's efficiency would be 2.2%.", "Spin–orbit coupling, which is left out, narrows the least direct gap by 0.69 eV, and may move the onsets by as much. The Abbe number would be lower, with the edge so near to blue light. A solar cell's efficiency could be far from this one."]}, "run_times": {"this_property": ["HSE06 single point with band energies (20 atoms, 24 k-points, bands at 9 k-points): 44 s on 32 vCPUs (Intel Xeon).", "r²SCAN+rVV10 single point with independent-particle optics (20 atoms, 36 k-points, 18-point k-mesh for the optics, 161 bands, k·p interpolation between the k-points): 39 s on 16 vCPUs (Intel Xeon).", "r²SCAN+rVV10 single point with independent-particle optics (20 atoms, 36 k-points, 1 k-point for the optics, 40 empty bands): 32 s on 16 vCPUs (Intel Xeon).", "Together these used 42 vCPU-minutes."]}}